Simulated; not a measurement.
{"formula": "BaPd4SbAs2", "space_group": "P4/mmm", "property": "plasma frequency and Fermi velocity", "method": {"name": "r²SCAN", "program": "The DFT code and BoltzTraP2 26.3.1", "known_error": "In our tests on 28 metals, its plasma frequencies missed the measured ones by 13% in the median and were mostly too high, most of all in the magnets Fe and FeSn, at 1.7 and 2.6 times the measured."}, "notes": ["BoltzTraP2 interpolated the bands from 126 irreducible k-points. The sums over the Fermi surface are at 300 K, without spin–orbit coupling. The plasma frequency is Drude's, unscreened. All electrons are taken to have one mean free path λ, which isn't calculated. Correlations that make electrons heavier are left out."], "values": {"plasma_frequency_eV": 4.46, "rms_fermi_velocity_1e5_m_per_s": 5.83, "resistivity_times_mean_free_path_1e-16_ohm_m2": 14.9, "lowest_plasma_frequency_eV": 3.73, "highest_plasma_frequency_eV": 4.78, "resistivity_times_mean_free_path_along_best_axis_1e-16_ohm_m2": 12.8, "resistivity_times_mean_free_path_along_worst_axis_1e-16_ohm_m2": 22.4}, "structure": {"cell": {"a": 4.471, "c": 8.217}, "sites": [["Ba", "1a", 0, 0, 0], ["Pd", "4i", 0, 0.5, 0.3184], ["Sb", "1b", 0, 0, 0.5], ["As", "2h", 0.5, 0.5, 0.1648]], "relaxed_in": "r²SCAN", "starting_structure": "a calculated one from the Alexandria database"}, "ground_state": {"method": "r²SCAN", "program": "dft", "energy_above_hull_meV_per_atom": 56, "magnetic_order": "none"}, "notes_on_the_results": {"notes": ["The plasma frequency is 4.78 eV in the ab plane and 3.73 along c, with a root mean square of 4.46. On their own k-mesh, these sums have 0.46 states per eV and atom at the Fermi level.", "The resistivity times λ is 12.8 × 10⁻¹⁶ Ω m² in the ab plane and 22.4 along c, with a harmonic mean of 14.9."]}, "run_times": {"this_property": ["r²SCAN single point with band energies, 2 runs (8 atoms, 294 k-points): 17 s (bands at 56 k-points) and 17 s (bands at 126 k-points) on 4 vCPUs (AMD EPYC).", "r²SCAN single point with band energies (8 atoms, 294 k-points, bands at 320 k-points): 8 s on 16 vCPUs (AMD EPYC).", "BoltzTraP2, band interpolation and Boltzmann transport, 2 runs (8 atoms, 5 bands): 6 s (56 irreducible k-points) and 6 s (126 irreducible k-points) on 4 vCPUs (AMD EPYC).", "Together these used 5.2 vCPU-minutes."]}}